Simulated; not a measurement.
{"formula": "BaIn3Sn", "space_group": "Cmcm", "property": "electric field gradients and quadrupole couplings", "method": {"name": "r²SCAN", "program": "dft", "known_error": "In our tests on 74 crystals, 83 quadrupole couplings of various elements lay typically 10% from the measured ones, and within 25% four times in five, though small ones can be far off."}, "notes": ["The gradients are for atoms at rest. Vzz is the tensor's principal value of largest size. A coupling is the size of eQVzz/h, for the isotope's tabulated quadrupole moment Q (Stone, IAEA, INDC(NDS)-0833, 2021). A site's number counts its element's sites in the structure's order.", "Spin–orbit coupling is left out, which can move the gradients at and beside In and Sn. In our tests it moved some heavy elements' by next to nothing, and Bi's in Bi₂Se₃ by over half.", "The remaining notes are on the crystal's structure and ground state.", "r²SCAN puts grey tin, the reference for Sn, about 0.1 eV per atom too far below white tin, the metal (against the real difference in Mehl et al., arXiv:2010.07168). So a metal's formation energy can be about 0.1 eV too high for each Sn atom, as our fit to measured intermetallics also finds, with a wide scatter. That changes its energy above the hull only where elemental Sn is a competing phase."], "caution": "Some of these results are doubtful; see the notes after them.", "values": {"sites": {"Ba": {"Vzz_1e21_V_per_m2": 1.49, "asymmetry": 0.17, "isotope": "137Ba", "quadrupole_coupling_size_MHz": 8.52, "highest_NQR_line_MHz": 4.28}, "In1": {"Vzz_1e21_V_per_m2": -0.9, "asymmetry": 0.39, "Vzz_axis": "along a", "isotope": "115In", "quadrupole_coupling_size_MHz": 16.8, "highest_NQR_line_MHz": 2.76}, "In2": {"Vzz_1e21_V_per_m2": -8.45, "asymmetry": 0.12, "Vzz_axis": "at 50° to its shortest bond (to In)", "isotope": "115In", "quadrupole_coupling_size_MHz": 158, "highest_NQR_line_MHz": 26.3}, "Sn": {"Vzz_1e21_V_per_m2": 2.27, "asymmetry": 0.59}}}, "structure": {"cell": {"a": 7.382, "b": 11.498, "c": 7.342}, "sites": [["Ba", "4c", 0, 0.2418, 0.25], ["In", "4c", 0, 0.6294, 0.25], ["In", "8e", 0.2588, 0, 0], ["Sn", "4c", 0, 0.8774, 0.25]], "relaxed_in": "r²SCAN", "starting_structure": "a calculated one from the Alexandria database"}, "ground_state": {"method": "r²SCAN", "program": "dft", "energy_above_hull_meV_per_atom": 17, "magnetic_order": "none"}, "notes_on_the_results": {"notes": ["At In1, a coarser mesh of k-points changes the gradient by 8%.", "By Löwdin's projections, In1's p orbital along the axis of Vzz holds 0.76 electrons, and the two across it 0.73 each on average; In2's p orbital along the axis of Vzz holds 0.74 electrons, and the two across it 0.59 each on average. These counts move charge from anions to cations, so they compare only between sites with like neighbours, and to about 0.03 electron. In our tests an imbalance of under 0.2 electron followed the gradient poorly.", "At Ba and Sn, a coarser mesh of k-points may change the gradient by up to a quarter, or by 0.04 × 10²¹ V/m² where it is small."]}, "run_times": {"this_property": ["r²SCAN single point with electric field gradients, 2 runs (10 atoms): 13 s (576 k-points) and 30 s (1,440 k-points) on 16 vCPUs (AMD EPYC).", "r²SCAN single point (10 atoms, 300 k-points): 37 s on 4 vCPUs (AMD EPYC).", "Together these used 14 vCPU-minutes."]}}